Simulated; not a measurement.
{"formula": "Cu2OSe", "space_group": "Cmcm", "property": "Bader charges", "method": {"name": "r²SCAN, with Bader's analysis of the density", "program": "our DFT code", "known_error": "In our tests on over 100 crystals, our DFT code's and VASP's mean charges of an element differed by 0.01 e in the median, and by about 0.3 e at most, in perchlorates, where our DFT code's match a calculation with all the electrons."}, "notes": ["A Bader charge is not an oxidation state: in a salt it's usually smaller, and in an alloy it also counts how the atoms share the space.", "Our own script averages the atoms' charges, and gives any maximum of the density on a bond between two like atoms of a non-metal or metalloid to those atoms.", "Electrons between the atoms, as in an electride, count as an atom's unless the density has a maximum there.", "The remaining notes are on the crystal's structure and ground state.", "r²SCAN binds monovalent Cu in oxides too weakly against divalent Cu and the metal, by about 0.1 eV for each Cu atom in our test against measurement. So it makes Cu₂O unstable against CuO and Cu, though the real one is stable."], "structure": {"cell": {"a": 3.188, "b": 11.495, "c": 6.052}, "sites": [["Cu", "4a", 0, 0, 0], ["Cu", "4c", 0, 0.2982, 0.25], ["O", "4c", 0, 0.9032, 0.25], ["Se", "4c", 0, 0.6452, 0.25]], "relaxed_in": "r²SCAN", "starting_structure": "a calculated one from the Open Quantum Materials Database"}, "values": {"mean_charges_e": {"Cu": 0.8, "O": -1.1, "Se": -0.49}, "mean_basin_volumes_Å3": {"Cu": 11.3, "O": 10.9, "Se": 21.9}}, "ground_state": {"method": "r²SCAN", "program": "our DFT code", "energy_above_hull_meV_per_atom": 88, "magnetic_order": "none"}, "notes_on_the_results": {"notes": ["The remaining notes are on the crystal's structure and ground state.", "The crystal's relaxation began in space group Pnma with 16 atoms in the primitive cell, and ended within 0.03 Å of the higher symmetry of space group Cmcm."]}, "run_times": {"this_property": ["Our DFT code, r²SCAN single point with Bader charges (8 atoms, 864 k-points): 28 s on 4 vCPUs (AMD EPYC)."]}}